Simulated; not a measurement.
{"formula": "CuInO2", "space_group": "R-3m", "property": "self-trapping of a carrier as a small polaron", "of": {"carrier": "electron"}, "method": {"name": "r²SCAN supercell at one k-point, searched from several distortions in PBEsol, with the carrier's self-interaction avoided by taking its energy from an orbital of the distorted, neutral cell and its forces from a run with a twentieth of it", "program": "VASP 6.6.1, with our DFT code for the permittivities", "known_error": "In 34 cases in oxides and halides, of which only three were free holes, it agreed with measurement on whether a carrier traps itself."}, "notes": ["A starting distortion around a single atom was calculated for In and Cu, and for no other element.", "The remaining notes are on the crystal's structure and ground state.", "r²SCAN binds monovalent Cu in oxides too weakly against divalent Cu and the metal, by about 0.1 eV for each Cu atom in our test against measurement. So it makes Cu₂O unstable against CuO and Cu, though the real one is stable.", "r²SCAN puts Cu's and Ag's filled d levels too high, so such a compound's gap is typically 0.8 to 1.5 eV too narrow, and can close."], "values": {"trapping_energy_eV": 0.0}, "structure": {"cell": {"a": 3.307, "c": 17.318}, "sites": [["Cu", "3a", 0, 0, 0], ["In", "3b", 0, 0, 0.5], ["O", "6c", 0, 0, 0.1056]], "relaxed_in": "r²SCAN", "starting_structure": "a measured one from the Crystallography Open Database"}, "ground_state": {"method": "r²SCAN", "program": "our DFT code", "energy_above_hull_meV_per_atom": 21, "magnetic_order": "none"}, "notes_on_the_results": {"notes": ["The supercell has 64 atoms, and its images lie 9.6 Å apart. In that cell, at one mean-value k-point, away from Γ, VASP relaxed three starting distortions with PBEsol, in which none bound the electron, and then the likeliest of them with r²SCAN. In r²SCAN, at that k-point, the undistorted cell's lowest empty orbital is 40% on Cu, 32% on In and 29% on O, counting only what lies within spheres about the atoms, which would miss much of it if it is s-like.", "No self-trapped electron was found. From the likeliest starting structure it spread too far to count as localised in both functionals, even when the forces that it exerts on the atoms were artificially increased. So the trapping energy is given as 0. A large polaron, wider than the cell, isn't ruled out."]}, "run_times": {"this_property": ["Our DFT code, r²SCAN single point (4 atoms, 196 k-points): 5 s on 4 vCPUs (AMD EPYC).", "Our DFT code, r²SCAN DFPT Γ-point phonons, permittivity and Born charges with their ground state (4 atoms, 500 k-points, further k-points of its own for the field's response): 23 s on 16 vCPUs (AMD EPYC).", "pydefect, finite-size charge corrections: 3 s on 4 vCPUs (AMD EPYC)."]}}